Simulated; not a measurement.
{"formula": "Li2CeThSe4", "space_group": "P2/m", "property": "magnetic ground state among collinear orders", "method": {"name": "r²SCAN", "program": "dft", "known_error": "On compounds of Ce, Yb and the actinides in our tests, it told rightly whether a magnet has a net moment or is an antiferromagnet in 29 of 41, and gave moments to 30 of 43 that have no magnetic order. Its competing phases and elements may have used any of our builds. Put on one zero, their energies agreed within 0.13 meV per atom in nine of ten, but about one magnetic run in fifty ended in another state."}, "notes": ["The moments are spins alone, and a site's is that within a sphere whose radius is about 0.4 of its atom's shortest bond.", "The values with spin–orbit coupling rest on a further run, with no atom moved and the spins started along c. All the others leave it out. A small change in Ce's spin doesn't show that the coupling matters little.", "r²SCAN leaves the 4f electron of trivalent Ce at the Fermi level, which can make an insulator a metal. A partly filled 4f shell has several states in r²SCAN, and a calculation can end in one that is up to 0.1 eV per atom above the lowest.", "r²SCAN can give a metal moments that are too large, or that the real one lacks, and can choose the wrong order.", "The moment on Ce is the spin alone, without the orbital moment, which opposes the spin and is usually larger."], "caution": "Some of these results are doubtful; see the notes after them.", "values": {"magnetic_order": "antiferromagnetic", "kind_of_order_is_decided_in_this_method": false, "net_moment_μB_per_formula_unit": 0.0, "site_moments_μB": {"Ce": [1.11, -1.11], "Th": [0.09, -0.09]}, "with_spin_orbit": {"sizes_of_spin_moments_μB": {"Ce": 1.09}}, "without_it_on_the_same_k_points": {"sizes_of_spin_moments_μB": {"Ce": 1.11}}, "list_of_orders": [{"order": "the ground state's order (spins opposed in none of the Ce–Ce pairs at 4.16 Å, all at 7.01 Å and none at 7.25 Å)", "energy_meV_per_magnetic_atom": -2.0}, {"order": "parallel spins", "energy_meV_per_magnetic_atom": 0}, {"order": "spins opposed in all of the Ce–Ce pairs at 4.16 Å, none at 7.01 Å and none at 7.25 Å", "energy_meV_per_magnetic_atom": 3.6}, {"order": "spins opposed in all of the Ce–Ce pairs at 4.16 Å, all at 7.01 Å and all at 7.25 Å", "energy_meV_per_magnetic_atom": 5.6}]}, "structure": {"cell": {"a": 7.005, "b": 4.162, "c": 7.248, "beta": 110.02}, "sites": [["Li", "1a", 0, 0, 0], ["Li", "1f", 0, 0.5, 0.5], ["Ce", "1e", 0.5, 0.5, 0], ["Th", "1g", 0.5, 0, 0.5], ["Se", "2m", 0.2366, 0, 0.7395], ["Se", "2n", 0.2351, 0.5, 0.2491]], "relaxed_in": "r²SCAN", "starting_structure": "a calculated one from the Alexandria database"}, "ground_state": {"method": "r²SCAN", "program": "dft", "energy_above_hull_meV_per_atom": 64}, "notes_on_the_results": {"notes": ["By their coarse meshes of k-points, the list's energies can be several meV off.", "The magnetic order is undecided, since the lowest states are too close to rank with confidence. One of them has a net moment of 1.4 μB per formula unit, and the values are for another. Spins are parallel out to 4.16 Å, and opposed in all of the Ce–Ce pairs at 7.01 Å and in none at 7.25 Å. The spins form alternating (100) layers, 6.6 Å apart.", "This is the lowest state found from nine collinear starts. The list's distances and energies, per Ce, are from rougher runs with fewer k-points, on the structure relaxed from parallel spins. With the full k-points, and relaxed only where that promised a gain, this state lies 1.5 meV per Ce below parallel spins. Relaxing this order promised next to no gain, so its structure is the one to which the parallel start relaxed. The list leaves out further states, from +5.6 up."]}}